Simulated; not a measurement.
{"material": "amorphous SiO₂/largely crystalline HfO₂ with an oxide layer of 50% Ce and 50% Te", "family": "dipole layers between amorphous silica and largely crystalline hafnia", "design": {"dopant": "Ce", "codopant": "Te", "share": 50}, "added_cations_1e14_per_cm2": {"Ce": 3.63, "Te": 3.63}, "method": "Learned potentials made this structure. NEP89 quenched the two films, and PET-MAD relaxed them, and then, with every mass set to 25 u, melted the middle of the stack at 5000 K, held it at 3200 K for 4.5 ps, cooled it to 1400 K in 9 ps and then to 100 K, and relaxed it. r²SCAN at 500 eV (PAW, Γ point, dipole correction) then relaxed it for up to 12 steps, towards 0.12 eV/Å. Atoms tagged 0 stayed where the potentials put them, and those tagged 2 moved as one body. The undoped stacks' and crystalline oxides' values were calculated beforehand in the DFT code, with the same PAW files. A threshold shift is the vacuum step of a blank, which is the same stack with a layer of HfO₂, less this stack's.", "check_against_measurements": "This method missed its check: for six elements, differences between mean shifts were 0.32 V off, where 0.25 was allowed and predicting no change gives 0.44. That supports a large change's direction, and not its size. The other quantities are unchecked. No measured shift was compared for Ce. No measured shift was compared for Te.", "limits": "There is no silicon channel, gate metal or fixed charge, and the layer was put at the interface by hand. The potentials have no explicit long-range electrostatics. PET-MAD's energies favour large dipoles more than r²SCAN's do, so it probably exaggerates differences between layers. The slab's free faces can set its gap. The melt's height is fixed by an assumed volume for each oxide, which the added thickness mostly repeats.", "note": "This is one small glass. Its step scatters from glass to glass by 0.6 to 1.2 V, depending on the layer, so only the mean of many is a prediction. A state's shares are as the DFT code divides it among the atoms, and another division would give other shares.", "zero_of_the_shifts": "The blank only adds HfO₂ to HfO₂, which should shift nothing, yet its vacuum step lies 0.26 ± 0.05 V from that of the stack with no layer, for an unknown cause. So the zero of these shifts is unsure by about that much, and those from the blank were mostly more negative than the measured ones.", "threshold_shift_of_all_cells_V": {"mean": -0.607, "standard_error": 0.07, "cells": 121, "mean_from_the_stack_with_no_layer": -0.352}, "left_out_of_the_mean_because": "the gap was under 0.2 eV", "r2SCAN": {"vacuum_step_hafnia_less_silica_eV": -1.758, "slab_gap_eV": 0.038, "highest_filled_state_shares": {"O": 0.94, "Si": 0.06, "Hf": 0.0, "Ce": 0.01, "Te": 0.0}, "lowest_empty_state_shares": {"O": 0.04, "Si": 0.0, "Hf": 0.0, "Ce": 0.95, "Te": 0.0}, "threshold_shift_V": 0.492, "largest_force_left_eV_per_angstrom": 0.059, "dopants": {"Ce": {"effective_coordination_number": 4.86, "oxygen_bond_angstrom": 2.225, "share_of_its_oxygens_on_Si": 0.45, "share_of_its_oxygens_on_Hf": 0.4}, "Te": {"effective_coordination_number": 3.28, "oxygen_bond_angstrom": 1.931, "share_of_its_oxygens_on_Si": 0.38, "share_of_its_oxygens_on_Hf": 0.31}}, "Si_O_Si_bridges": 39, "oxygens_on_one_Si": 18, "O_O_bonds": 0}, "structure_from_the_learned_potentials": {"cell_angstrom": [10.5, 10.5, 30.0], "elements": "O O Si O O O O O O Si Si O Si Si Si O O O Si O O O Si O O O Si Si O O Si O O O Si O Si O O Si O O O O O Si O Si O Si Si O O Si Si Si O O O O O Si O O O O Si Si O O O O Hf O O Hf Hf O O Hf O O O Hf O O O O O O O O O Hf O O O Hf Hf O O Hf O Hf O O Hf O Hf O Hf O O O Hf O Hf Hf O O O O O Hf Hf O Hf Hf Hf Hf O O O O O O Hf O O O O Hf O O O O Ce O O O O O Te O Ce O O Te O Ce O Ce O O Te O O Te", "tags": "011110111000001011111011111000010110111000100010011000110110111011010101211221211111222112112222112221111222212121111222221121121111112211222222111111111111111111111111", "positions_angstrom": [[4.499, 5.243, 8.236], [1.962, 2.38, 9.921], [6.757, 4.668, 11.446], [8.599, 6.396, 16.855], [4.836, 8.239, 11.972], [5.368, 9.921, 8.065], [5.093, 9.43, 17.209], [10.027, 3.42, 12.59], [0.391, 1.389, 13.849], [0.792, 3.009, 8.886], [7.914, 2.068, 6.612], [8.447, 5.785, 8.745], [2.76, 0.124, 5.871], [0.438, 2.083, 6.101], [8.424, 7.33, 9.439], [2.792, 8.955, 5.458], [3.692, 4.042, 15.007], [8.341, 8.456, 8.374], [1.102, 9.275, 15.755], [9.82, 7.529, 10.39], [10.043, 9.731, 12.729], [0.823, 3.657, 5.717], [6.36, 7.543, 11.97], [6.158, 1.214, 10.059], [6.872, 4.477, 15.974], [8.35, 4.783, 11.388], [2.561, 1.849, 11.338], [3.788, 9.513, 8.259], [1.086, 4.467, 8.167], [6.609, 2.054, 5.607], [2.963, 7.455, 6.289], [7.177, 7.419, 10.589], [4.731, 3.863, 5.981], [6.205, 3.237, 12.01], [4.566, 5.286, 9.796], [4.02, 1.155, 5.453], [2.394, 3.519, 15.819], [1.806, 0.488, 11.852], [7.19, 8.302, 13.119], [8.201, 5.135, 7.288], [9.337, 1.757, 5.858], [6.716, 5.608, 6.719], [2.13, 2.947, 12.542], [8.079, 3.522, 7.316], [2.84, 0.066, 7.491], [6.01, 0.874, 8.481], [6.136, 4.899, 9.999], [5.057, 2.26, 6.139], [9.622, 5.495, 6.518], [9.83, 4.187, 11.169], [5.8, 1.658, 11.574], [3.342, 8.028, 7.766], [1.396, 0.926, 5.411], [5.08, 5.308, 6.706], [3.636, 8.145, 10.831], [0.912, 10.495, 13.129], [7.493, 1.018, 7.802], [4.15, 1.643, 11.588], [3.734, 7.811, 18.94], [1.676, 6.366, 6.306], [4.116, 6.797, 10.129], [7.101, 5.758, 16.938], [10.011, 3.212, 9.893], [4.261, 6.503, 5.908], [3.626, 9.458, 9.886], [1.734, 9.666, 14.253], [0.707, 5.04, 6.655], [0.761, 2.902, 13.456], [0.707, 1.94, 7.683], [3.724, 4.387, 10.826], [5.08, 1.998, 7.752], [6.643, 0.772, 12.635], [8.978, 4.735, 23.05], [8.946, 10.302, 20.837], [10.125, 9.963, 15.885], [3.727, 2.148, 24.155], [7.227, 2.149, 24.157], [1.967, 5.02, 20.899], [5.476, 6.097, 24.53], [5.425, 9.006, 19.324], [2.028, 10.221, 20.89], [5.36, 10.239, 20.978], [9.267, 3.664, 17.158], [0.285, 1.083, 20.465], [0.223, 8.871, 22.774], [8.979, 3.292, 24.579], [3.726, 8.87, 22.771], [0.242, 5.08, 18.98], [3.752, 4.973, 19.033], [3.731, 6.149, 22.572], [8.035, 1.736, 15.388], [7.08, 7.897, 18.844], [7.221, 8.869, 22.772], [8.971, 9.983, 23.057], [7.225, 6.15, 22.572], [8.972, 0.849, 24.53], [3.604, 2.411, 18.756], [0.204, 6.503, 20.444], [5.474, 9.987, 23.06], [7.231, 3.62, 22.764], [1.976, 3.29, 24.573], [2.024, 3.764, 19.25], [5.434, 2.554, 17.203], [5.395, 3.678, 19.171], [8.867, 5.028, 20.786], [0.227, 6.151, 22.57], [5.479, 4.737, 23.048], [5.475, 0.852, 24.536], [0.223, 7.394, 24.16], [6.939, 10.422, 19.038], [3.725, 7.395, 24.16], [2.227, 6.107, 13.013], [8.971, 8.538, 24.584], [5.586, 4.975, 20.85], [2.016, 8.985, 19.09], [1.919, 7.562, 20.636], [7.196, 6.451, 20.373], [0.225, 2.147, 24.154], [1.974, 6.095, 24.526], [3.729, 3.619, 22.762], [1.975, 0.848, 24.527], [0.223, 0.9, 22.571], [5.184, 0.834, 15.451], [9.139, 3.617, 19.271], [7.221, 7.394, 24.161], [7.276, 2.881, 19.207], [3.928, 0.867, 17.066], [1.974, 9.982, 23.055], [7.27, 1.243, 20.493], [3.718, 6.413, 20.45], [5.987, 6.867, 16.406], [6.809, 5.321, 18.518], [5.387, 2.274, 20.646], [6.095, 5.886, 12.402], [3.732, 0.9, 22.573], [1.974, 8.538, 24.583], [3.68, 1.16, 20.531], [0.385, 2.502, 18.91], [7.222, 0.9, 22.573], [0.227, 3.62, 22.76], [5.472, 8.541, 24.589], [1.978, 4.734, 23.048], [8.975, 6.097, 24.528], [5.477, 3.294, 24.575], [1.92, 4.362, 17.115], [3.706, 10.397, 18.933], [0.196, 6.003, 16.856], [5.48, 7.51, 20.768], [0.498, 5.319, 11.092], [0.431, 7.631, 18.526], [8.996, 7.553, 20.446], [0.36, 10.206, 18.988], [9.694, 1.844, 16.594], [9.117, 2.271, 20.773], [8.167, 10.158, 13.817], [2.027, 8.036, 11.208], [7.442, 9.247, 15.72], [5.687, 8.596, 15.642], [0.928, 7.628, 15.752], [8.863, 9.231, 18.744], [2.529, 1.953, 16.159], [3.699, 4.885, 12.957], [1.071, 3.764, 14.789], [2.009, 2.314, 20.77], [0.482, 7.105, 11.855], [8.812, 1.018, 17.973], [2.214, 9.694, 16.909], [6.183, 2.626, 15.445]]}, "structure_after_r2SCAN": {"cell_angstrom": [10.5, 10.5, 30.0], "elements": "O O Si O O O O O O Si Si O Si Si Si O O O Si O O O Si O O O Si Si O O Si O O O Si O Si O O Si O O O O O Si O Si O Si Si O O Si Si Si O O O O O Si O O O O Si Si O O O O Hf O O Hf Hf O O Hf O O O Hf O O O O O O O O O Hf O O O Hf Hf O O Hf O Hf O O Hf O Hf O Hf O O O Hf O Hf Hf O O O O O Hf Hf O Hf Hf Hf Hf O O O O O O Hf O O O O Hf O O O O Ce O O O O O Te O Ce O O Te O Ce O Ce O O Te O O Te", "tags": "011110111000001011111011111000010110111000100010011000110110111011010101211221211111222112112222112221111222212121111222221121121111112211222222111111111111111111111111", "positions_angstrom": [[4.499, 5.243, 8.236], [1.917, 2.38, 9.925], [6.666, 4.598, 11.453], [8.037, 6.257, 16.662], [4.737, 8.156, 11.959], [5.368, 9.921, 8.065], [4.482, 9.234, 16.987], [9.837, 3.228, 12.382], [0.21, 1.275, 13.74], [0.792, 3.009, 8.886], [7.914, 2.068, 6.612], [8.447, 5.785, 8.745], [2.76, 0.124, 5.871], [0.438, 2.083, 6.101], [8.344, 7.314, 9.445], [2.792, 8.955, 5.458], [3.265, 4.044, 14.975], [8.161, 8.444, 8.398], [0.704, 9.096, 15.493], [9.761, 7.498, 10.356], [9.846, 9.672, 12.525], [0.823, 3.657, 5.717], [6.254, 7.454, 11.965], [6.106, 1.197, 10.064], [6.321, 4.349, 15.72], [8.252, 4.788, 11.358], [2.471, 1.801, 11.333], [3.788, 9.513, 8.259], [1.086, 4.467, 8.167], [6.609, 2.054, 5.607], [2.963, 7.455, 6.289], [7.104, 7.36, 10.608], [4.731, 3.863, 5.981], [6.153, 3.157, 12.01], [4.49, 5.231, 9.794], [4.02, 1.155, 5.453], [1.934, 3.466, 15.68], [1.691, 0.43, 11.766], [7.063, 8.171, 13.156], [8.201, 5.135, 7.288], [9.337, 1.757, 5.858], [6.716, 5.608, 6.719], [1.984, 2.876, 12.532], [8.079, 3.522, 7.316], [2.84, 0.066, 7.491], [6.01, 0.874, 8.481], [6.051, 4.835, 10.01], [5.057, 2.26, 6.139], [9.622, 5.495, 6.518], [9.704, 4.159, 11.063], [5.704, 1.594, 11.578], [3.342, 8.028, 7.766], [1.396, 0.926, 5.411], [5.08, 5.308, 6.706], [3.535, 8.092, 10.813], [0.711, 10.41, 12.961], [7.493, 1.018, 7.802], [4.054, 1.61, 11.598], [3.111, 7.653, 18.734], [1.676, 6.366, 6.306], [3.971, 6.712, 10.151], [6.529, 5.623, 16.695], [9.933, 3.225, 9.771], [4.261, 6.503, 5.908], [3.6, 9.415, 9.884], [1.478, 9.498, 14.073], [0.707, 5.04, 6.655], [0.538, 2.787, 13.317], [0.707, 1.94, 7.683], [3.658, 4.319, 10.833], [5.08, 1.998, 7.752], [6.453, 0.66, 12.656], [8.352, 4.598, 22.829], [8.323, 10.158, 20.604], [9.697, 9.747, 15.444], [3.101, 2.011, 23.934], [6.601, 2.012, 23.936], [1.349, 4.892, 20.685], [4.85, 5.961, 24.309], [4.8, 8.858, 19.109], [1.41, 10.087, 20.663], [4.74, 10.106, 20.759], [8.674, 3.564, 16.983], [-0.34, 0.916, 20.233], [-0.403, 8.735, 22.553], [8.353, 3.156, 24.358], [3.1, 8.734, 22.55], [-0.366, 4.927, 18.795], [3.146, 4.813, 18.851], [3.104, 6.012, 22.351], [7.572, 1.642, 15.252], [6.447, 7.745, 18.629], [6.595, 8.733, 22.551], [8.345, 9.847, 22.836], [6.598, 6.014, 22.351], [8.346, 0.712, 24.308], [3.002, 2.26, 18.53], [-0.398, 6.368, 20.24], [4.848, 9.85, 22.839], [6.605, 3.484, 22.542], [1.35, 3.154, 24.352], [1.416, 3.621, 19.05], [4.904, 2.422, 17.008], [4.794, 3.529, 18.939], [8.24, 4.898, 20.587], [-0.399, 6.015, 22.349], [4.853, 4.6, 22.827], [4.849, 0.716, 24.315], [-0.403, 7.257, 23.939], [6.31, 10.283, 18.818], [3.099, 7.258, 23.939], [2.118, 6.102, 12.952], [8.345, 8.402, 24.363], [4.987, 4.845, 20.62], [1.415, 8.846, 18.891], [1.301, 7.438, 20.441], [6.566, 6.31, 20.158], [-0.401, 2.011, 23.933], [1.348, 5.958, 24.305], [3.103, 3.482, 22.541], [1.349, 0.712, 24.306], [-0.403, 0.764, 22.35], [4.69, 0.666, 15.315], [8.517, 3.5, 19.105], [6.595, 7.258, 23.94], [6.679, 2.744, 19.015], [3.359, 0.718, 16.871], [1.348, 9.846, 22.834], [6.651, 1.098, 20.274], [3.106, 6.27, 20.243], [5.464, 6.766, 16.143], [6.209, 5.178, 18.274], [4.772, 2.141, 20.421], [5.985, 5.808, 12.398], [3.106, 0.764, 22.352], [1.348, 8.401, 24.362], [3.069, 1.022, 20.316], [-0.233, 2.335, 18.638], [6.596, 0.764, 22.352], [-0.399, 3.484, 22.539], [4.846, 8.405, 24.368], [1.352, 4.598, 22.827], [8.349, 5.96, 24.307], [4.851, 3.158, 24.354], [1.355, 4.244, 16.971], [3.113, 10.243, 18.733], [-0.357, 5.898, 16.678], [4.861, 7.379, 20.561], [0.397, 5.267, 11.109], [-0.129, 7.461, 18.289], [8.388, 7.41, 20.185], [-0.264, 10.026, 18.766], [9.18, 1.794, 16.506], [8.523, 2.133, 20.558], [8.036, 10.018, 13.818], [1.914, 8.006, 11.15], [7.016, 9.176, 15.763], [5.295, 8.554, 15.448], [0.549, 7.462, 15.547], [8.216, 9.076, 18.503], [2.057, 1.884, 15.937], [3.558, 4.845, 12.937], [0.659, 3.731, 14.621], [1.373, 2.17, 20.537], [0.388, 7.068, 11.824], [8.231, 0.866, 17.766], [1.656, 9.623, 16.724], [5.69, 2.432, 15.265]]}, "run_times": ["melt and quench of 2 cells with the learned potential PET-MAD, 64 runs (168 atoms): 3,313 to 7,117 s each on 4 vCPUs (AMD EPYC).", "r²SCAN relaxation, 127 runs (168 atoms): 425 to 18,325 s each on 16 vCPUs (AMD EPYC, Intel Xeon).", "HSE06 single point, 4 runs (168 atoms): 764 to 3,109 s each on 16 vCPUs (AMD EPYC, Intel Xeon)."]}